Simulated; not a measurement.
{"series": "CH2CH2I* → CH2CHI* + H*, on the clean faces of conductors", "what_changes": "the face", "about": "These values are gathered from the members' own records, and the series may have further members that aren't given here. A pair of members is compared in the methods that have both. The methods disagree on it if two put it in opposite orders, each by more than any stated margin, and it's otherwise too close to tell if one is within that margin. Signs are counted likewise. A percentage is null where the mean size is within the margin. Agreement between methods doesn't show that they're right.", "quantities": [{"quantity": "the reaction's energy, in eV", "methods_and_checks": ["Plane-wave PAW DFT. rev-vdW-DF2 made the structures and vibrations, from starts that learned potentials proposed, and r²SCAN+rVV10, optB88-vdW and RPBE are single points on those structures. optB88-vdW is close kin to rev-vdW-DF2, so their agreement shows little, and RPBE has no dispersion, so it binds large fragments too weakly. A star marks what is adsorbed. Each fragment is alone in its cell on a clean face, where a film that grows is crowded and rough. Energies are electronic, with no zero-point energy unless they say so. Against 9 binding energies of H, O and small molecules on Ru, Rh and Ir, derived from measurements, the mean absolute error was 0.33 eV (29% of the mean size) in rev-vdW-DF2, 0.49 (43%) in r²SCAN+rVV10, 0.33 (29%) in optB88-vdW and 0.29 (25%) in RPBE. In rev-vdW-DF2, all of them were too strong. RPBE's error is mostly that of NH₃ and two alkanes, which it binds too weakly or not at all. In rev-vdW-DF2, 7 differences between them of over 0.2 eV (0.61 on average) were 25% off, and 100% had the right sign. So rev-vdW-DF2 missed our pass mark (0.2 eV and 25%, with differences under 50% off and 85% right in sign). Trends between faces are barely tested. No measured case had a halogen, a precursor or a large ligand, or was on Mo or a compound."], "members": [{"member": "Ir(111)", "rev-vdW-DF2": 0.07, "r²SCAN+rVV10": 0.01, "optB88-vdW": 0.13, "RPBE": 0.19}, {"member": "Pt(111)", "rev-vdW-DF2": -0.23, "r²SCAN+rVV10": -0.34}]}, {"quantity": "the barrier, as the rise from the reactants to the highest of them, the top and the products, in eV", "methods_and_checks": ["Plane-wave PAW DFT. rev-vdW-DF2 made the structures and vibrations, from starts that learned potentials proposed, and r²SCAN+rVV10, optB88-vdW and RPBE are single points on those structures. optB88-vdW is close kin to rev-vdW-DF2, so their agreement shows little, and RPBE has no dispersion, so it binds large fragments too weakly. A star marks what is adsorbed. Each fragment is alone in its cell on a clean face, where a film that grows is crowded and rough. Energies are electronic, with no zero-point energy unless they say so. Against 15 barriers of small molecules on Ru, Rh, Ir and NiAl, derived from measurements (three are those of functionals that match molecular beams, one of them RPBE), the mean absolute error was 0.41 eV (46% of the mean size) in rev-vdW-DF2, 0.50 (55%) in r²SCAN+rVV10, 0.35 (39%) in optB88-vdW and 0.16 (18%) in RPBE. On average rev-vdW-DF2 put the 7 from the gas 0.56 eV (77%) too low, the 5 splittings on the surface 0.29 eV (31%) too low and the 3 recombinations 0.28 eV (22%) too high. In rev-vdW-DF2, 29 differences between them of over 0.2 eV (0.87 on average) were 58% off, and 86% had the right sign. So rev-vdW-DF2 missed our pass mark (0.2 eV and 25%, with differences under 50% off and 85% right in sign). RPBE met it. Trends between faces are barely tested. No measured case had a halogen, a precursor or a large ligand, or was on Mo or a silicide."]}]}